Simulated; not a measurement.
{"formula": "TaRuRhIr", "space_group": "Pmmm", "property": "Mössbauer parameters", "of": {"nucleus": "193Ir"}, "method": {"name": "r²SCAN", "program": "dft", "known_error": "These runs use's own PAW data, which differ from the ground state's."}, "notes": ["Spin–orbit coupling is left out, which can move the gradients at and beside Ta and Ir. In our tests it moved some heavy elements' by next to nothing, and Bi's in Bi₂Se₃ by over half."], "structure": {"cell": {"a": 3.872, "b": 3.865, "c": 3.892}, "sites": [["Ta", "1a", 0, 0, 0], ["Ru", "1f", 0.5, 0.5, 0], ["Rh", "1g", 0, 0.5, 0.5], ["Ir", "1d", 0.5, 0, 0.5]], "relaxed_in": "r²SCAN", "starting_structure": "a calculated one from the Alexandria database"}, "values": {"sites": {"Ir": {"isomer_shift_mm_per_s": 1.08, "quadrupole_splitting_mm_per_s": -0.42, "Vzz_1e21_V_per_m2": -2.65, "asymmetry": 0.44, "Vzz_axis": "along b"}}}, "ground_state": {"method": "r²SCAN", "program": "dft", "energy_above_hull_meV_per_atom": 5, "magnetic_order": "none"}, "notes_on_the_results": {"notes": ["The parameters are for atoms at rest. Velocities are for the γ ray of 73 keV. The splitting has the sign of eQVzz, for the ground level's tabulated quadrupole moment Q of +751 mb (Stone, IAEA, INDC(NDS)-0833, 2021).", "By Löwdin's projections in the DFT code, Ir's d orbitals hold 7.87 electrons, and dxy + dx²−y² − (dxz + dyz)/2 − dz² is +0.02, with z along the axis of Vzz. These counts move charge from anions to cations, so they compare only between sites with like neighbours, and to about 0.03 electron. A positive imbalance makes Vzz more positive, but uneven p orbitals, which aren't counted, often outweigh it.", "The isomer shift is against Ir metal, from the density at the nucleus by a straight line that is fitted to the measured shifts of 7 sites. So few sites make the known error itself unsure, and five of them are complex ions, which we calculated in salts of our own choice."]}, "run_times": {"this_property": ["r²SCAN single point with electric field gradients (4 atoms, 17,424 k-points): 3.0 min on 4 vCPUs (Intel Xeon).", "r²SCAN single point with electric field gradients on a coarser k-mesh as a check (4 atoms, 6,750 k-points): 69 s on 4 vCPUs (Intel Xeon).", "r²SCAN single point (4 atoms, 3,456 k-points): 36 s on 4 vCPUs (AMD EPYC).", "Together these used 19 vCPU-minutes."]}}